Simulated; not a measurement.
{"formula": "C19H13BrOS", "space_group": "P-1", "property": "refractive index and optical absorption", "method": {"name": "r²SCAN+rVV10 by independent particles, moved to HSE06's gap, without excitons, local fields, phonons or spin–orbit coupling", "program": "dft", "known_error": "In our tests on three crystals of molecules or rare-gas atoms the refractive index was 6 to 9% too high, partly because their relaxed cells are denser than the measured ones."}, "notes": ["Local fields, which are strong in a molecule or a molecular ion, would lower the index most along its bonds, and can halve the birefringence, though they hardly changed a carbonate's.", "The onsets rest on HSE06's gap, which is too narrow in such crystals, and leave out excitons, which lower a real edge and so take back much of that error, or reverse it. In our two tests, that gap lay 0.3 and 0.4 eV above the measured edge of absorption.", "Coordinates of k are in the reciprocal axes of the conventional cell.", "The remaining notes are on the crystal's structure and ground state.", "In a crystal of molecules, the gap in r²SCAN+rVV10 was typically 35 to 45% narrower than by G₀W₀ in our tests."], "values": {"refractive_index_at_long_wavelengths": 1.97, "electronic_permittivity": 3.88, "refractive_index_at_589_nm": 2.09, "refractive_index_at_589_nm_by_polarisation": {"at 47° from c": 1.66, "at 43° from c": 2.05, "at 38° from b": 2.49}, "birefringence_at_long_wavelengths": 0.628, "birefringence_at_589_nm": 0.828, "abbe_number": 8.4, "onset_of_direct_absorption_at_1_per_μm_eV": 3.25, "onset_above_band_gap_eV": 0.07, "onset_of_direct_absorption_at_10_per_μm_eV": 3.25, "direct_absorption_at_589_nm_per_μm": 0, "efficiency_of_an_ideal_solar_cell_0.5_μm_thick_by_direct_absorption_percent": 2.5}, "structure": {"cell": {"a": 9.266, "b": 9.37, "c": 9.723, "alpha": 94.25, "beta": 115.6, "gamma": 106.03}, "sites": [["C", "2i", 0.01, 0.3889, 0.1343], ["C", "2i", 0.0724, 0.9053, 0.8151], ["C", "2i", 0.0788, 0.1563, 0.1745], ["C", "2i", 0.1192, 0.3061, 0.1452], ["C", "2i", 0.1323, 0.8905, 0.4677], ["C", "2i", 0.1374, 0.6747, 0.8572], ["C", "2i", 0.1796, 0.8233, 0.8331], ["C", "2i", 0.1966, 0.0798, 0.1916], ["C", "2i", 0.2159, 0.9398, 0.2341], ["C", "2i", 0.2664, 0.371, 0.1274], ["C", "2i", 0.3357, 0.149, 0.1692], ["C", "2i", 0.3405, 0.3498, 0.6253], ["C", "2i", 0.3502, 0.2856, 0.7519], ["C", "2i", 0.3623, 0.9342, 0.2338], ["C", "2i", 0.3747, 0.293, 0.1364], ["C", "2i", 0.4285, 0.3251, 0.5462], ["C", "2i", 0.4506, 0.1946, 0.7998], ["C", "2i", 0.4579, 0.8311, 0.2769], ["C", "2i", 0.4703, 0.7643, 0.4038], ["H", "2i", 0.0467, 0.5054, 0.1221], ["H", "2i", 0.0394, 0.8205, 0.4975], ["H", "2i", 0.1048, 0.0196, 0.7956], ["H", "2i", 0.1238, 1.0044, 0.4683], ["H", "2i", 0.2193, 0.6089, 0.8657], ["H", "2i", 0.2595, 0.8978, 0.5533], ["H", "2i", 0.2958, 0.8726, 0.8258], ["H", "2i", 0.2917, 0.4851, 0.106], ["H", "2i", 0.2796, 0.3045, 0.8117], ["H", "2i", 0.4032, 0.7851, 0.4665], ["H", "2i", 0.4163, 0.3729, 0.4454], ["H", "2i", 0.4583, 0.143, 0.8979], ["H", "2i", 0.4872, 0.3413, 0.123], ["O", "2i", 0.4347, 0.0601, 0.1909], ["S", "2i", 0.0805, 0.7979, 0.2738], ["Br", "2i", 0.2043, 0.4748, 0.5572]], "relaxed_in": "r²SCAN+rVV10", "starting_structure": "a measured one from the Crystallography Open Database"}, "ground_state": {"method": "r²SCAN+rVV10", "program": "dft", "energy_above_hull_meV_per_atom": 191, "magnetic_order": "none"}, "notes_on_the_results": {"notes": ["Every transition is moved up by 0.62 eV, which makes the least direct gap 3.25 eV, as in HSE06. The band gap in HSE06 is 3.18 eV, and without phonons nothing is absorbed between the two.", "The transition across r²SCAN+rVV10's least direct gap, at the zone-boundary point k = (0, 0.5, −0.5), is allowed: its Kane energy 2|p|²/m is 1.44 eV, as a mean over polarisations.", "Some polarisation reaches 1 per μm at 3.25 eV, and at 3.81 eV all of them do, a spread of 0.56 eV. The first polarisation lies at 32° from b and the last at 33° from c, 89° apart.", "Up to 10 eV, the mean ε₂, smoothed by 0.1 eV, has 5 peaks, of which the lowest in energy and the most prominent are 4.7 at 3.4 eV, 4.4 at 5.1 eV, 3.2 at 5.9 eV and 1.8 at 7.0 eV.", "Sunlight (AM1.5G) offers 1.1 mA/cm² above the band gap of 3.18 eV, of which a film 500 nm thick on a mirror, with no reflection at its front, absorbs 1.0 by direct transitions. With only the radiative loss of a perfect absorber with that gap, a film's efficiency would be 2.5%."]}, "run_times": {"this_property": ["HSE06 single point with band energies (70 atoms, 12 k-points, bands at 7 k-points): 46 s on 32 vCPUs (Intel Xeon).", "r²SCAN+rVV10 single point with independent-particle optics (70 atoms, 3×3×3 k-mesh, 279 bands, k·p interpolation between the k-points): 81 s on 16 vCPUs (Intel Xeon).", "r²SCAN+rVV10 single point with independent-particle optics (70 atoms, 3×3×3 k-mesh, 1 k-point for the optics, 99 empty bands): 51 s on 16 vCPUs (Intel Xeon).", "Together these used 60 vCPU-minutes."]}}